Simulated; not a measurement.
{"formula": "C22H20N2O3", "space_group": "P1", "property": "band gap under pressure", "method": {"name": "r²SCAN+rVV10, from cells of slightly less and more volume with the shape and atoms relaxed, at 0 K", "program": "dft", "known_error": "In our tests of r²SCAN on nine mostly stiff crystals without moments, the gap's dE/d ln V was on average 1.0 eV from the measured one and its dE/dP 7 meV per GPa, though a soft crystal's error per GPa can be many times that."}, "notes": ["Its molecules, chains or layers are only weakly bound to one another, so the modulus, and any slope per GPa, is rough.", "The remaining notes are on the crystal's structure and ground state.", "In a crystal of molecules, the gap in r²SCAN+rVV10 was typically 35 to 45% narrower than by G₀W₀ in our tests."], "caution": "Some of these results are doubtful; see the notes after them.", "values": {"gap_slope_with_pressure_meV_per_GPa": -32.8, "gap_slope_with_log_volume_eV": 0.39, "least_direct_gap_slope_with_log_volume_eV": 0.42, "hydrostatic_bulk_modulus_GPa": 12.0}, "structure": {"cell": {"a": 7.235, "b": 7.918, "c": 8.866, "alpha": 65.4, "beta": 71.75, "gamma": 81.04}, "sites": [["C", "1a", 0, 0, 0], ["C", "1a", 0.0124, 0.6313, 0.6363], ["C", "1a", 0.0943, 0.1549, 0.3803], ["C", "1a", 0.1451, 0.4855, 0.2303], ["C", "1a", 0.1785, 0.1107, 0.8876], ["C", "1a", 0.2091, 0.3079, 0.3196], ["C", "1a", 0.2414, 0.2355, 0.9335], ["C", "1a", 0.2836, 0.0886, 0.7353], ["C", "1a", 0.4069, 0.3376, 0.8281], ["C", "1a", 0.4513, 0.1877, 0.6324], ["C", "1a", 0.513, 0.3135, 0.6774], ["C", "1a", 0.6426, 0.7407, 0.7868], ["C", "1a", 0.6641, 0.9335, 0.0141], ["C", "1a", 0.6814, 0.7246, 0.6296], ["C", "1a", 0.7384, 0.7336, 0.0371], ["C", "1a", 0.7892, 0.7077, 0.8681], ["C", "1a", 0.827, 0.0705, 0.9237], ["C", "1a", 0.848, 0.3597, 0.2559], ["C", "1a", 0.8672, 0.6709, 0.5533], ["C", "1a", 0.9138, 0.183, 0.3479], ["C", "1a", 0.9625, 0.5135, 0.1981], ["C", "1a", 0.9742, 0.6511, 0.7922], ["H", "1a", 0.0894, 0.6223, 0.8541], ["H", "1a", 0.1566, 0.5862, 0.5793], ["H", "1a", 0.146, 0.0158, 0.4475], ["H", "1a", 0.1609, 0.2526, 0.0519], ["H", "1a", 0.2339, 0.6038, 0.1865], ["H", "1a", 0.2357, -0.0088, 0.6993], ["H", "1a", 0.351, 0.289, 0.3416], ["H", "1a", 0.4544, 0.4342, 0.8654], ["H", "1a", 0.5351, 0.1645, 0.5176], ["H", "1a", 0.4963, 0.7795, 0.8466], ["H", "1a", 0.5513, 0.9746, 0.9465], ["H", "1a", 0.5662, 0.7527, 0.5673], ["H", "1a", 0.6444, 0.39, 0.5965], ["H", "1a", 0.6195, 0.6431, 0.1307], ["H", "1a", 0.7091, 0.3753, 0.2287], ["H", "1a", 0.7752, 0.2062, 0.9268], ["H", "1a", 0.824, 0.0652, 0.3914], ["H", "1a", 0.8747, 0.0877, 0.7882], ["H", "1a", 0.898, 0.6588, 0.4304], ["H", "1a", 0.9623, -0.0018, 0.1302], ["O", "1a", 0.0529, 0.8139, 0.0087], ["O", "1a", 0.4302, 0.8136, 0.2832], ["O", "1a", 0.5892, 0.0484, 0.2354], ["N", "1a", 0.5531, 0.9316, 0.1931], ["N", "1a", 0.8935, 0.6953, 0.1202]], "relaxed_in": "r²SCAN+rVV10", "starting_structure": "a measured one from the Crystallography Open Database"}, "ground_state": {"method": "r²SCAN+rVV10", "program": "dft", "energy_above_hull_meV_per_atom": 289, "band_gap_eV": 2.06, "magnetic_order": "none"}, "notes_on_the_results": {"notes": ["With 2% less and more volume (steps of 0.02 in ln V), and the shape and atoms relaxed, the pressure changes by +0.27 and −0.21 GPa, which is a bulk modulus of 12.0 GPa. Each 1% of volume changes a by 0.54%, b by 0.20% and c by 0.34%, and the angles too.", "The r²SCAN+rVV10 gap changes by −7 meV when squeezed and by +8 meV when stretched, so dE/d ln V is 0.39 eV and dE/dP is −32.8 meV per GPa.", "The least direct gap changes by −8 meV when squeezed and by +9 meV when stretched, so its dE/d ln V is 0.42 eV and its dE/dP is −35.0 meV per GPa.", "A slope of under 1 eV in the volume is within the method's error, so even its sign is unsure."]}, "run_times": {"this_property": ["r²SCAN+rVV10 relaxation in a fixed cell, 11 runs (47 atoms, 100 k-points): from 58 s (1 step) to 4.8 min (9 steps) on 16 vCPUs (Intel Xeon), summing to 31 min.", "r²SCAN+rVV10 single point with band energies, 3 runs (47 atoms, 36 k-points, bands at 53 k-points): 17 to 31 s each on 16 vCPUs, summing to 71 s.", "Together these used 8.7 vCPU-hours."]}}